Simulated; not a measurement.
{"formula": "NaSmTe2", "space_group": "R-3m", "property": "vacancy", "of": {"defect": "Na vacancy", "charge": 0}, "method": {"name": "r²SCAN+rVV10 supercell, relaxed in a fixed cell", "program": "our DFT code", "known_error": "In 25 pure metals the vacancy's energy was 0.3 eV from the measured one on average and up to 1.1 eV off, and five vacancies other than O's in compounds with a gap were 0.2 to 1.1 eV too low; no alloy or metallic compound was checked, and of magnetic compounds only two oxides, whose O vacancies were 0.3 and 0.9 eV too high."}, "notes": ["It is in a supercell of 64 atoms that repeats every 12.7 Å.", "The 4f electrons of Sm are held in the core, so a vacancy's electrons or holes can't change their number here. If they do in the real crystal, the vacancy takes less energy.", "In the compound the chemical potential of Na is at most its element's, and wherever it is lower, the vacancy costs less by as much.", "This functional tends to spread holes that may really be localised, with a distortion and a deep level, and no starting structure was made to localise a single one.", "Only the neutral defect was calculated, though in a crystal with a gap a charged one may cost less.", "The values leave out spin–orbit coupling.", "The remaining notes are on the crystal's structure and ground state.", "Sm is calculated as trivalent, with its 4f electrons held in the core, so their moment and levels are left out. Its PAW file is pslibrary's, regenerated with an added f projector that was set by agreement with VASP.", "Sm's empty 4f level may really lie below the conduction band, and narrow the gap.", "The gap in r²SCAN+rVV10 is typically 20 to 30% too narrow, by our tests.", "With spin–orbit coupling a gap in r²SCAN+rVV10 is usually too narrow, so it needn't be nearer the real one than the gap without.", "The ground state's values with spin–orbit coupling are our DFT code's without it, plus the changes that VASP finds in r²SCAN, since our DFT code can't add it with our PAW files that hold 4f electrons in the core."], "caution": "The crystal's structure or ground state is in some doubt; see the notes after the results.", "structure": {"cell": {"a": 4.469, "c": 22.27}, "sites": [["Na", "3a", 0, 0, 0], ["Sm", "3b", 0, 0, 0.5], ["Te", "6c", 0, 0, 0.2467]], "relaxed_in": "r²SCAN+rVV10", "starting_structure": "a calculated one from the Materials Project"}, "values": {"formation_energy_with_its_atom_put_in_its_element_eV": 2.88, "the_same_with_no_atom_moved_eV": 2.92, "element_as": "bcc Na (space group Im-3m)", "change_of_net_moment_without_4f_moments_muB": null}, "ground_state": {"method": "r²SCAN+rVV10", "program": "our DFT code", "energy_above_hull_meV_per_atom": 0, "magnetic_order_without_4f_moments": "none"}, "notes_on_the_results": {"notes": ["Relaxing moves the nearest atoms: 6 Te by under 0.01 Å.", "It has no moment in this cell, where both spins share an odd number of electrons equally, though a lone vacancy would have at least one unpaired. The crystal's gap in r²SCAN+rVV10 is 1.38 eV, and the vacancy leaves 1.0 holes in the valence band or near it. Electrons or holes crowd the band of so small a cell, and an estimate of that, 0.07 eV, has been taken off the energy.", "A learned potential (PET-OMat) gave DFT its first guess, and found no other low minimum by pushing the atoms around this vacancy.", "The remaining notes are on the crystal's structure and ground state.", "The ground state's band edges weren't searched for again with spin–orbit coupling, so its gap with that may be too wide."]}, "run_times": {"this_property": ["The learned potential PET-OMat, relaxations of a supercell with a vacancy (63 atoms, 1 defect position): 28 s on 16 vCPUs (AMD EPYC).", "Our DFT code, r²SCAN+rVV10 relaxation in a fixed cell, 2 runs (4 k-points, 4 steps): 13 s (63 atoms) and 19 s (64 atoms) on 16 vCPUs.", "Our DFT code, r²SCAN+rVV10 single point, 4 runs (63 atoms): from 13 s to 42 s (both of those: 4 k-points, spin-polarised) on 16 vCPUs, summing to 90 s.", "Our DFT code, r²SCAN+rVV10 single point, 2 runs (4 atoms): 8 s (64 k-points) and 12 s (432 k-points) on 4 vCPUs (Intel Xeon).", "Together these used 41 vCPU-minutes.", "Its runs, timed or not, include those on the perfect crystal, but not any shared ones behind its element's energy."]}}